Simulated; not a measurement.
{"formula": "Sr3ScIn12", "space_group": "P4/mmm", "property": "plasma frequency and Fermi velocity", "method": {"name": "r²SCAN", "program": "The DFT code and BoltzTraP2 26.3.1", "known_error": "In our tests on 28 metals, its plasma frequencies missed the measured ones by 13% in the median and were mostly too high, most of all in the magnets Fe and FeSn, at 1.7 and 2.6 times the measured."}, "notes": ["BoltzTraP2 interpolated the bands from 2205 irreducible k-points. The sums over the Fermi surface are at 300 K, without spin–orbit coupling. The plasma frequency is Drude's, unscreened. All electrons are taken to have one mean free path λ, which isn't calculated. Correlations that make electrons heavier are left out."], "structure": {"cell": {"a": 4.75, "c": 18.924}, "sites": [["Sr", "1a", 0, 0, 0], ["Sr", "2g", 0, 0, 0.2613], ["Sc", "1b", 0, 0, 0.5], ["In", "1c", 0.5, 0.5, 0], ["In", "1d", 0.5, 0.5, 0.5], ["In", "2h", 0.5, 0.5, 0.2517], ["In", "4i", 0, 0.5, 0.1299], ["In", "4i", 0, 0.5, 0.3882]], "relaxed_in": "r²SCAN", "starting_structure": "a calculated one from the Alexandria database"}, "values": {"plasma_frequency_eV": 5.34, "rms_fermi_velocity_1e5_m_per_s": 7.99, "resistivity_times_mean_free_path_1e-16_ohm_m2": 14.7, "lowest_plasma_frequency_eV": 4.97, "highest_plasma_frequency_eV": 5.52, "resistivity_times_mean_free_path_along_best_axis_1e-16_ohm_m2": 13.9, "resistivity_times_mean_free_path_along_worst_axis_1e-16_ohm_m2": 16.5}, "ground_state": {"method": "r²SCAN", "program": "dft", "energy_above_hull_meV_per_atom": 80, "magnetic_order": "none"}, "notes_on_the_results": {"notes": ["The plasma frequency is 5.52 eV in the ab plane and 4.97 along c, with a root mean square of 5.34. On their own k-mesh, these sums have 0.46 states per eV and atom at the Fermi level.", "The resistivity times λ is 13.9 × 10⁻¹⁶ Ω m² in the ab plane and 16.5 along c, with a harmonic mean of 14.7."]}, "run_times": {"this_property": ["r²SCAN single point with band energies, 12 runs (16 atoms, 144 k-points): from 7 s (bands at 30 k-points) to 2.0 min (bands at 320 k-points) on 16 vCPUs, summing to 12 min.", "BoltzTraP2, band interpolation and Boltzmann transport, 6 runs (16 atoms): from 4 s (9 bands, 30 irreducible k-points) to 55 s (11 bands, 2,205 irreducible k-points) on 4 vCPUs, summing to 1.7 min.", "Together these used 3.4 vCPU-hours."]}}